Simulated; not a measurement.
{"formula": "Hf7ZrO16", "space_group": "P-1", "property": "point defect", "of": {"defect": "interstitial H"}, "method": {"name": "HSE06 supercell at one k-point, with the atoms held where r²SCAN left them after a search in PBEsol, and corrected for its size", "program": "VASP 6.6.1, with our DFT code for the band gap and the permittivities, and pydefect 0.10.1 for the correction", "known_error": "Hydrogen's levels were 0.09 eV from measured ones on average in eight semiconductors, though in wide gaps it came out deep where a shallow state is also seen."}, "notes": ["Charges from +1 to −1 were calculated, in a supercell of 96 atoms whose images lie 10.2 Å apart. There, at one mean-value k-point, away from Γ, VASP relaxed eleven defect structures with PBEsol, and then, with r²SCAN, the best at each charge that the defect held. A relaxation stops, often at its first step in the second functional, once it is predicted to gain under 4 meV more in the first or 8 meV in the second, and that gain is counted. One that runs out of steps may have up to 50 meV left. The size correction (after Kumagai and Oba) uses a static permittivity of 15 to 20 by axis.", "VASP then ran HSE06 on four of the defect's structures and on the perfect cell, with the atoms held. Those are the states that were stable in r²SCAN or might become so, and the hybrid hasn't tested any other charge. The valence-band top is the perfect cell's highest level, moved by r²SCAN's step from its k-point to the true top, and the gap of 5.6 eV is HSE06's by our DFT code. These values leave out spin–orbit coupling, which hardly changes the ground state's gap.", "Only its likeliest places were calculated, so a lower one may have been missed. Only the nearest neighbours are listed, so longer bonds may be left out.", "The remaining notes are on the crystal's structure and ground state.", "The gap in r²SCAN is typically 20 to 30% too narrow, by our tests."], "caution": "Some of these results are doubtful; see the notes after them.", "structure": {"cell": {"a": 8.501, "b": 8.502, "c": 9.49, "alpha": 110.88, "beta": 108.04, "gamma": 104.81}, "sites": [["Hf", "2i", 0.1248, 0.1172, 0.284], ["Hf", "2i", 0.1249, 0.6171, 0.784], ["Hf", "2i", 0.1667, 0.4087, 0.0337], ["Hf", "2i", 0.166, 0.9085, 0.5341], ["Hf", "2i", 0.3331, 0.091, 0.9659], ["Hf", "2i", 0.3327, 0.59, 0.4655], ["Hf", "2i", 0.375, 0.3833, 0.7161], ["Zr", "2i", 0.3758, 0.8832, 0.2169], ["O", "2i", 0.0886, 0.1317, 0.887], ["O", "2i", 0.0887, 0.6315, 0.387], ["O", "2i", 0.1094, 0.6458, 0.0139], ["O", "2i", 0.1103, 0.1475, 0.5154], ["O", "2i", 0.1317, 0.345, 0.2349], ["O", "2i", 0.1318, 0.8452, 0.7348], ["O", "2i", 0.2442, 0.9525, 0.3635], ["O", "2i", 0.2447, 0.4518, 0.8629], ["O", "2i", 0.2551, 0.0494, 0.1371], ["O", "2i", 0.2552, 0.5479, 0.637], ["O", "2i", 0.3667, 0.1546, 0.7648], ["O", "2i", 0.3678, 0.6529, 0.2649], ["O", "2i", 0.3896, 0.3528, 0.4847], ["O", "2i", 0.3895, 0.8528, 0.9837], ["O", "2i", 0.4098, 0.8668, 0.612], ["O", "2i", 0.4113, 0.368, 0.1122]], "relaxed_in": "r²SCAN", "starting_structure": "an ordered model of a disordered alloy, made by putting other elements into a structure from the Materials Project or the Crystallography Open Database and relaxing it with the learned potential PET-OMat"}, "values": {"host_band_gap_eV": 5.58, "stable_charges": [1, -1], "transition_levels": [{"charges": "+1/-1", "above_valence_band_eV": 3.96, "below_conduction_band_eV": 1.63}]}, "ground_state": {"method": "r²SCAN", "program": "our DFT code", "energy_above_hull_meV_per_atom": 0, "magnetic_order": "none"}, "notes_on_the_results": {"notes": ["As the Fermi level rises through the gap, the defect's charge goes from +1 to −1. (+1/−1) lies 3.96 eV above the valence-band top and 1.63 eV below the conduction-band bottom. It takes more than one electron at once (negative U), and there the charge 0 lies 1.10 eV higher.", "Counting from the valence-band top, the study from r²SCAN's energies, in the same gap, has (+1/−1) at 3.83 eV.", "At a charge of +1, it has 1 O at 0.99 Å. At a charge of −1, it has 1 Zr at 1.95 Å, 1 Hf at 2.02 Å and 4 O at 2.12 to 2.25 Å.", "HSE06 often makes so wide a gap too narrow, by a few tenths of an eV or, in the widest, by over 2 eV, so levels may lie further from one edge or both than is given, and one just inside the true gap may be missed."]}, "run_times": {"this_property": ["Our DFT code, r²SCAN single point (48 atoms, 3×3×3 k-mesh): 46 s on 4 vCPUs (Intel Xeon 6975P-C).", "Our DFT code, HSE06 single point with band energies (48 atoms, 12 k-points, bands at 3 k-points): 4.9 min on 32 vCPUs (AMD EPYC).", "Our DFT code, r²SCAN single point with band energies (48 atoms, 36 k-points, bands at 4 k-points): 65 s on 4 vCPUs (Intel Xeon 6975P-C).", "Our DFT code, r²SCAN DFPT Γ-point phonons, permittivity and Born charges with their ground state (48 atoms, 3×3×3 k-mesh, further k-points of its own for the field's response): 13 s on one H100 GPU.", "pydefect, finite-size charge corrections, 21 runs: 2 to 3 s each on 4 vCPUs, summing to 49 s.", "Its runs, timed or not, include those on the perfect crystal, and the semilocal search for the defect's structures."]}}